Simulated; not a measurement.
{"series": "Crystals of M(C13H21)(C7H7) (C13H21 is CC(C)(C)c1cc[c-](C(C)(C)C)c1; C7H7 is C1=CC=C[CH-]C=C1)", "what_changes": "the metal M, or the crystal's form", "about": "These values are gathered from the members' own records, and the series may have further members that aren't given here. A pair of members is compared in the methods that have both. The methods disagree on it if two put it in opposite orders, each by more than any stated margin, and it's otherwise too close to tell if one is within that margin. Signs are counted likewise. A percentage is null where the mean size is within the margin. Agreement between methods doesn't show that they're right.", "quantities": [{"quantity": "the static energy of sublimation, in kJ/mol", "methods_and_checks": ["Plane-wave PAW DFT in VASP 6.6.1, at 520 eV, without spin–orbit coupling. rev-vdW-DF2 relaxed the crystal, with its cell and in its starting symmetry unless a mode at Γ proved clearly unstable, and the free molecule. r²SCAN-D4, r²SCAN+rVV10 and, in all but the dearest crystals, PBE0-D4 are single points on those structures. The compound is taken to stay this crystal and to evaporate whole: melting, other crystal forms, the loss of a ligand and decomposition weren't calculated, so a value doesn't show that it can be sublimed. In a check against measurements, rev-vdW-DF2 met our marks for enthalpies and temperatures, but missed our mark for changes between like compounds. They're mostly halides, carbonyls, cyclopentadienyls and β-diketonates, with no amide or alkoxide. Some vibrations, single points and gases' shapes were redone after its first scores. On 69 measured crystals the enthalpy's mean error was 13% in rev-vdW-DF2, 13% in r²SCAN-D4, 19% in r²SCAN+rVV10 and 11% in PBE0-D4, with biases of +8%, +3%, +17% and +3%. Part of that is the measurements', as two of one compound differ by 13% on average, in the 39 that have several. In rev-vdW-DF2 the change between 92 like pairs was off by 14 kJ/mol (81% of its mean size), with the right sign in 40 of the 53 changes of 10 kJ/mol or more. On 29, the kelvins at which a measured pressure is reached were off by 8%, 12%, 8% and 12%, in that order of methods, and the pressures by a mean 1.0, 1.6, 1.0 and 1.7 powers of ten. For the 16 metal-organics, hypothetical packings included, log10 of the calculated pressure over the measured one averaged +1.2, +1.9, +0.1 and +2.4, and 9 M(acac)3's entropies of sublimation were 12 to 20% too high, which r²SCAN+rVV10's high enthalpies offset. Hypothetical packings were off by 24% in 25 enthalpies and 15% in 6 temperatures, in rev-vdW-DF2. The worst temperature, ZrBr4's, was off by -44%."], "members": [{"member": "Ti(C13H21)(C7H7) in P2_1/c, hypothetical, packed as its analogue in COD 7019076", "rev-vdW-DF2": 123.6, "r²SCAN-D4": 105.9, "r²SCAN+rVV10": 127.0, "PBE0-D4": 99.7}, {"member": "Hf(C13H21)(C7H7) in P2_1/c, hypothetical, packed as its analogue in COD 7019076", "rev-vdW-DF2": 126.2, "r²SCAN-D4": 107.0, "r²SCAN+rVV10": 129.6, "PBE0-D4": 101.5}], "agreement": {"margin": 2.0, "all methods": {"on_each_member's_sign": {"agree": 2, "disagree": 0}, "on_each_pair's_order": {"agree": 0, "disagree": 0, "too_close_to_tell": 1}}, "r²SCAN-D4 against rev-vdW-DF2": {"on_each_member's_sign": {"agree": 2, "disagree": 0}, "on_each_pair's_order": {"agree": 0, "disagree": 0, "too_close_to_tell": 1}, "mean_difference": -18.4, "mean_absolute_difference_as_percent_of_the_mean_size": 14.8, "mean_absolute_difference_in_changes_between_members_as_percent_of_their_mean_size": 57.7}, "r²SCAN+rVV10 against rev-vdW-DF2": {"on_each_member's_sign": {"agree": 2, "disagree": 0}, "on_each_pair's_order": {"agree": 1, "disagree": 0}, "mean_difference": 3.4, "mean_absolute_difference_as_percent_of_the_mean_size": 2.7, "mean_absolute_difference_in_changes_between_members_as_percent_of_their_mean_size": 0.0}, "PBE0-D4 against rev-vdW-DF2": {"on_each_member's_sign": {"agree": 2, "disagree": 0}, "on_each_pair's_order": {"agree": 0, "disagree": 0, "too_close_to_tell": 1}, "mean_difference": -24.3, "mean_absolute_difference_as_percent_of_the_mean_size": 19.5, "mean_absolute_difference_in_changes_between_members_as_percent_of_their_mean_size": 30.8}}}]}